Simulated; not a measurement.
{"formula": "CrPd6Te2", "space_group": "I4mm", "property": "plasma frequency and Fermi velocity", "method": {"name": "r²SCAN", "program": "The DFT code and BoltzTraP2 26.3.1", "known_error": "In our tests on 28 metals, its plasma frequencies missed the measured ones by 13% in the median and were mostly too high, most of all in the magnets Fe and FeSn, at 1.7 and 2.6 times the measured."}, "notes": ["BoltzTraP2 interpolated the bands from 1955 irreducible k-points. The sums over the Fermi surface are at 300 K, without spin–orbit coupling, averaged over magnetic domains. The plasma frequency is Drude's, unscreened. All electrons are taken to have one mean free path λ, which isn't calculated. Correlations that make electrons heavier are left out.", "These are the figures of the magnetic order that is given, and can change much with that order.", "The remaining notes are on the crystal's structure and ground state.", "r²SCAN can give a metal moments that are too large, or that the real one lacks, and can choose the wrong order."], "structure": {"cell": {"a": 4.017, "c": 20.462}, "sites": [["Cr", "2a", 0, 0, 0], ["Pd", "2a", 0, 0, 0.196], ["Pd", "2a", 0, 0, 0.4982], ["Pd", "4b", 0, 0.5, 0.0906], ["Pd", "4b", 0, 0.5, 0.4061], ["Te", "2a", 0, 0, 0.3239], ["Te", "2a", 0, 0, 0.681]], "relaxed_in": "r²SCAN", "starting_structure": "a calculated one, made by putting other elements into a structure from the Materials Project or the Crystallography Open Database and relaxing it with the learned potential PET-OMat"}, "values": {"plasma_frequency_eV": 2.24, "rms_fermi_velocity_1e5_m_per_s": 2.13, "resistivity_times_mean_free_path_1e-16_ohm_m2": 22.8, "lowest_plasma_frequency_eV": 1.65, "highest_plasma_frequency_eV": 2.48, "resistivity_times_mean_free_path_along_best_axis_1e-16_ohm_m2": 18.7, "resistivity_times_mean_free_path_along_worst_axis_1e-16_ohm_m2": 41.0}, "ground_state": {"method": "r²SCAN", "program": "dft", "energy_above_hull_meV_per_atom": 25, "magnetic_order": "antiferromagnetic"}, "notes_on_the_results": {"notes": ["The plasma frequency is 2.48 eV in the ab plane and 1.65 along c, with a root mean square of 2.24. On their own k-mesh, these sums have 0.78 states per eV and atom at the Fermi level.", "The resistivity times λ is 18.7 × 10⁻¹⁶ Ω m² in the ab plane and 41.0 along c, with a harmonic mean of 22.8."]}, "run_times": {"this_property": ["r²SCAN single point with band energies, 21 runs (18 atoms, 280 k-points, spin-polarised): from 61 s (bands at 48 k-points) to 3.5 min (bands at 279 k-points) on 16 vCPUs (AMD EPYC), summing to 50 min.", "BoltzTraP2, band interpolation and Boltzmann transport, 5 runs (18 atoms, 22 bands): from 4 s (48 irreducible k-points) to 30 s (1,955 irreducible k-points) on 4 vCPUs (AMD EPYC), summing to 54 s.", "Together these used 13 vCPU-hours."]}}